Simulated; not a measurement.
{"series": "A film of polar (Pca2₁) ZrO₂, at the polar bulk's lattice, between Rh(111) electrodes", "what_changes": "the film's orientation", "about": "These values are gathered from the members' own records, and the series may have further members that aren't given here. A pair of members is compared in the methods that have both. The methods disagree on it if two put it in opposite orders, each by more than any stated margin, and it's otherwise too close to tell if one is within that margin. Signs are counted likewise. A percentage is null where the mean size is within the margin. Agreement between methods doesn't show that they're right.", "quantities": [{"quantity": "the electron barrier at the top electrode, with the polarisation pointing towards it, with HSE06's band edges, in eV", "methods_and_checks": ["Each is a shorted, periodic stack at 0 K, relaxed in r²SCAN+rVV10 in VASP from one domain, with interfaces that the learned potential PET-MAD proposed. The other methods are single points on that structure. The electrodes are strained onto the film, by amounts and in cells that can differ between members. An alloy is one ordered arrangement. A stack with an electrode of pure Fe, Co or Ni has collinear spin, and any other has no spin, even if it's magnetic. A barrier is the distance from the Fermi level to the film's band edge, extrapolated to its outermost cations along the straight line of the electrostatic potential at its middle's atoms, whose slope is the field. In a polar (001) fluorite that line is fitted with a tail from each face, which falls to 31% a plane, so its field is the one that the middle would have without the faces' distortions. The values with HSE06's edges are r²SCAN+rVV10's, moved by HSE06's shift of the edge in the film's bulk, so for one bulk their changes are r²SCAN+rVV10's own. These ideal interfaces miss our marks against measured ones, which are rough, oxidised and full of defects. Our 52 barriers with HSE06's edges are a mean of 0.6 eV (28%) off, counting three that we couldn't calculate as wholly wrong, and their changes between electrodes 0.47 eV (94%), with 71% of signs right. In GaN the Fermi level always came out too near the valence band, by up to 1.2 eV. In our own tests, HSE06 in the whole stack differed from its edges alone by a mean of 0.15 eV, and by up to 0.7 (25%). An electrode twice as thick moved two stacks' barriers by up to 0.07 eV (3%), and Quantum ESPRESSO matched VASP's PBEsol barriers to a mean of 0.01 eV (under 1%). Faces of nearly the same energy can have very different barriers, and the search can miss a lower one. Between HfO₂, Hf₀.₅Zr₀.₅O₂ and ZrO₂ on one electrode, beyond the usual shift between those films, 30% of the barriers differed by over 0.25 eV (14% of their mean), and the worst by 2.5 eV, which can reverse the change on switching. So such a difference may come from the face that was found, and not from the film or electrode."], "members": [{"member": "(001), 8 cation planes thick", "note": "Its cell has 80 Å², with an electrode strained by up to 5%.", "HSE06's edges on r²SCAN+rVV10's line-up": 3.01}, {"member": "(111), 6 cation planes thick", "note": "Its cell has 46 Å², with an electrode strained by up to 4%.", "HSE06's edges on r²SCAN+rVV10's line-up": 2.42}]}, {"quantity": "the electron barrier at the top electrode, with the polarisation pointing towards it, in eV", "methods_and_checks": ["Each is a shorted, periodic stack at 0 K, relaxed in r²SCAN+rVV10 in VASP from one domain, with interfaces that the learned potential PET-MAD proposed. The other methods are single points on that structure. The electrodes are strained onto the film, by amounts and in cells that can differ between members. An alloy is one ordered arrangement. A stack with an electrode of pure Fe, Co or Ni has collinear spin, and any other has no spin, even if it's magnetic. A barrier is the distance from the Fermi level to the film's band edge, extrapolated to its outermost cations along the straight line of the electrostatic potential at its middle's atoms, whose slope is the field. In a polar (001) fluorite that line is fitted with a tail from each face, which falls to 31% a plane, so its field is the one that the middle would have without the faces' distortions. These ideal interfaces miss our marks against measured ones, which are rough, oxidised and full of defects. Our 52 barriers with HSE06's edges are a mean of 0.6 eV (28%) off, counting three that we couldn't calculate as wholly wrong, and their changes between electrodes 0.47 eV (94%), with 71% of signs right. In GaN the Fermi level always came out too near the valence band, by up to 1.2 eV. In our own tests, HSE06 in the whole stack differed from its edges alone by a mean of 0.15 eV, and by up to 0.7 (25%). An electrode twice as thick moved two stacks' barriers by up to 0.07 eV (3%), and Quantum ESPRESSO matched VASP's PBEsol barriers to a mean of 0.01 eV (under 1%). Faces of nearly the same energy can have very different barriers, and the search can miss a lower one. Between HfO₂, Hf₀.₅Zr₀.₅O₂ and ZrO₂ on one electrode, beyond the usual shift between those films, 30% of the barriers differed by over 0.25 eV (14% of their mean), and the worst by 2.5 eV, which can reverse the change on switching. So such a difference may come from the face that was found, and not from the film or electrode."], "members": [{"member": "(001), 8 cation planes thick", "note": "Its cell has 80 Å², with an electrode strained by up to 5%.", "r²SCAN+rVV10": 2.6, "PBEsol": 2.3, "LDA": 2.25, "RPBE": 2.35, "TASK": 3.01}, {"member": "(111), 6 cation planes thick", "note": "Its cell has 46 Å², with an electrode strained by up to 4%.", "r²SCAN+rVV10": 2.01, "PBEsol": 1.73, "LDA": 1.69, "RPBE": 1.79, "TASK": 2.38}], "agreement": {"margin": 0.05, "all methods": {"on_each_member's_sign": {"agree": 2, "disagree": 0}, "on_each_pair's_order": {"agree": 1, "disagree": 0}}, "PBEsol against r²SCAN+rVV10": {"on_each_member's_sign": {"agree": 2, "disagree": 0}, "on_each_pair's_order": {"agree": 1, "disagree": 0}, "mean_difference": -0.29, "mean_absolute_difference_as_percent_of_the_mean_size": 12.6, "mean_absolute_difference_in_changes_between_members_as_percent_of_their_mean_size": 3.4}, "LDA against r²SCAN+rVV10": {"on_each_member's_sign": {"agree": 2, "disagree": 0}, "on_each_pair's_order": {"agree": 1, "disagree": 0}, "mean_difference": -0.335, "mean_absolute_difference_as_percent_of_the_mean_size": 14.5, "mean_absolute_difference_in_changes_between_members_as_percent_of_their_mean_size": 5.1}, "RPBE against r²SCAN+rVV10": {"on_each_member's_sign": {"agree": 2, "disagree": 0}, "on_each_pair's_order": {"agree": 1, "disagree": 0}, "mean_difference": -0.235, "mean_absolute_difference_as_percent_of_the_mean_size": 10.2, "mean_absolute_difference_in_changes_between_members_as_percent_of_their_mean_size": 5.1}, "TASK against r²SCAN+rVV10": {"on_each_member's_sign": {"agree": 2, "disagree": 0}, "on_each_pair's_order": {"agree": 1, "disagree": 0}, "mean_difference": 0.39, "mean_absolute_difference_as_percent_of_the_mean_size": 16.9, "mean_absolute_difference_in_changes_between_members_as_percent_of_their_mean_size": 6.8}}}, {"quantity": "the electron barrier at the top electrode, with the polarisation pointing away from it, with HSE06's band edges, in eV", "methods_and_checks": ["Each is a shorted, periodic stack at 0 K, relaxed in r²SCAN+rVV10 in VASP from one domain, with interfaces that the learned potential PET-MAD proposed. The other methods are single points on that structure. The electrodes are strained onto the film, by amounts and in cells that can differ between members. An alloy is one ordered arrangement. A stack with an electrode of pure Fe, Co or Ni has collinear spin, and any other has no spin, even if it's magnetic. A barrier is the distance from the Fermi level to the film's band edge, extrapolated to its outermost cations along the straight line of the electrostatic potential at its middle's atoms, whose slope is the field. In a polar (001) fluorite that line is fitted with a tail from each face, which falls to 31% a plane, so its field is the one that the middle would have without the faces' distortions. The values with HSE06's edges are r²SCAN+rVV10's, moved by HSE06's shift of the edge in the film's bulk, so for one bulk their changes are r²SCAN+rVV10's own. These ideal interfaces miss our marks against measured ones, which are rough, oxidised and full of defects. Our 52 barriers with HSE06's edges are a mean of 0.6 eV (28%) off, counting three that we couldn't calculate as wholly wrong, and their changes between electrodes 0.47 eV (94%), with 71% of signs right. In GaN the Fermi level always came out too near the valence band, by up to 1.2 eV. In our own tests, HSE06 in the whole stack differed from its edges alone by a mean of 0.15 eV, and by up to 0.7 (25%). An electrode twice as thick moved two stacks' barriers by up to 0.07 eV (3%), and Quantum ESPRESSO matched VASP's PBEsol barriers to a mean of 0.01 eV (under 1%). Faces of nearly the same energy can have very different barriers, and the search can miss a lower one. Between HfO₂, Hf₀.₅Zr₀.₅O₂ and ZrO₂ on one electrode, beyond the usual shift between those films, 30% of the barriers differed by over 0.25 eV (14% of their mean), and the worst by 2.5 eV, which can reverse the change on switching. So such a difference may come from the face that was found, and not from the film or electrode."], "members": [{"member": "(001), 8 cation planes thick", "note": "Its cell has 80 Å², with an electrode strained by up to 5%.", "HSE06's edges on r²SCAN+rVV10's line-up": 2.34}, {"member": "(111), 6 cation planes thick", "note": "Its cell has 46 Å², with an electrode strained by up to 4%.", "HSE06's edges on r²SCAN+rVV10's line-up": 2.3}]}, {"quantity": "the electron barrier at the top electrode, with the polarisation pointing away from it, in eV", "methods_and_checks": ["Each is a shorted, periodic stack at 0 K, relaxed in r²SCAN+rVV10 in VASP from one domain, with interfaces that the learned potential PET-MAD proposed. The other methods are single points on that structure. The electrodes are strained onto the film, by amounts and in cells that can differ between members. An alloy is one ordered arrangement. A stack with an electrode of pure Fe, Co or Ni has collinear spin, and any other has no spin, even if it's magnetic. A barrier is the distance from the Fermi level to the film's band edge, extrapolated to its outermost cations along the straight line of the electrostatic potential at its middle's atoms, whose slope is the field. In a polar (001) fluorite that line is fitted with a tail from each face, which falls to 31% a plane, so its field is the one that the middle would have without the faces' distortions. These ideal interfaces miss our marks against measured ones, which are rough, oxidised and full of defects. Our 52 barriers with HSE06's edges are a mean of 0.6 eV (28%) off, counting three that we couldn't calculate as wholly wrong, and their changes between electrodes 0.47 eV (94%), with 71% of signs right. In GaN the Fermi level always came out too near the valence band, by up to 1.2 eV. In our own tests, HSE06 in the whole stack differed from its edges alone by a mean of 0.15 eV, and by up to 0.7 (25%). An electrode twice as thick moved two stacks' barriers by up to 0.07 eV (3%), and Quantum ESPRESSO matched VASP's PBEsol barriers to a mean of 0.01 eV (under 1%). Faces of nearly the same energy can have very different barriers, and the search can miss a lower one. Between HfO₂, Hf₀.₅Zr₀.₅O₂ and ZrO₂ on one electrode, beyond the usual shift between those films, 30% of the barriers differed by over 0.25 eV (14% of their mean), and the worst by 2.5 eV, which can reverse the change on switching. So such a difference may come from the face that was found, and not from the film or electrode."], "members": [{"member": "(001), 8 cation planes thick", "note": "Its cell has 80 Å², with an electrode strained by up to 5%.", "r²SCAN+rVV10": 1.93, "PBEsol": 1.65, "LDA": 1.61, "RPBE": 1.69, "TASK": 2.27}, {"member": "(111), 6 cation planes thick", "note": "Its cell has 46 Å², with an electrode strained by up to 4%.", "r²SCAN+rVV10": 1.89, "PBEsol": 1.63, "LDA": 1.59, "RPBE": 1.68, "TASK": 2.26}], "agreement": {"margin": 0.05, "all methods": {"on_each_member's_sign": {"agree": 2, "disagree": 0}, "on_each_pair's_order": {"agree": 0, "disagree": 0, "too_close_to_tell": 1}}, "PBEsol against r²SCAN+rVV10": {"on_each_member's_sign": {"agree": 2, "disagree": 0}, "on_each_pair's_order": {"agree": 0, "disagree": 0, "too_close_to_tell": 1}, "mean_difference": -0.27, "mean_absolute_difference_as_percent_of_the_mean_size": 14.1, "mean_absolute_difference_in_changes_between_members_as_percent_of_their_mean_size": null}, "LDA against r²SCAN+rVV10": {"on_each_member's_sign": {"agree": 2, "disagree": 0}, "on_each_pair's_order": {"agree": 0, "disagree": 0, "too_close_to_tell": 1}, "mean_difference": -0.31, "mean_absolute_difference_as_percent_of_the_mean_size": 16.2, "mean_absolute_difference_in_changes_between_members_as_percent_of_their_mean_size": null}, "RPBE against r²SCAN+rVV10": {"on_each_member's_sign": {"agree": 2, "disagree": 0}, "on_each_pair's_order": {"agree": 0, "disagree": 0, "too_close_to_tell": 1}, "mean_difference": -0.225, "mean_absolute_difference_as_percent_of_the_mean_size": 11.8, "mean_absolute_difference_in_changes_between_members_as_percent_of_their_mean_size": null}, "TASK against r²SCAN+rVV10": {"on_each_member's_sign": {"agree": 2, "disagree": 0}, "on_each_pair's_order": {"agree": 0, "disagree": 0, "too_close_to_tell": 1}, "mean_difference": 0.355, "mean_absolute_difference_as_percent_of_the_mean_size": 18.6, "mean_absolute_difference_in_changes_between_members_as_percent_of_their_mean_size": null}}}, {"quantity": "the upward polarisation in the film's middle, as a share of the bulk's at the same strain, after relaxing from the upward state", "methods_and_checks": ["Each is a shorted, periodic stack at 0 K, relaxed in r²SCAN+rVV10 in VASP from one domain, with interfaces that the learned potential PET-MAD proposed. The other methods are single points on that structure. The electrodes are strained onto the film, by amounts and in cells that can differ between members. An alloy is one ordered arrangement. A stack with an electrode of pure Fe, Co or Ni has collinear spin, and any other has no spin, even if it's magnetic. The barriers' changes on switching also miss our mark. Eight are a mean of 0.7 eV (130%) from measured ones, which is worse than guessing no change. SrRuO₃'s screening length on BaTiO₃ is 2.1 and 3.4 times two measured ones. An electrode twice as thick moved two stacks' changes by 0.05 eV (14 and 10%). Faces of nearly the same energy can have very different barriers, and the search can miss a lower one. Between HfO₂, Hf₀.₅Zr₀.₅O₂ and ZrO₂ on one electrode, beyond the usual shift between those films, 30% of the barriers differed by over 0.25 eV (14% of their mean), and the worst by 2.5 eV, which can reverse the change on switching. So such a difference may come from the face that was found, and not from the film or electrode."], "members": [{"member": "(001), 8 cation planes thick", "note": "Its cell has 80 Å², with an electrode strained by up to 5%.", "r²SCAN+rVV10": 1.13}, {"member": "(111), 6 cation planes thick", "note": "Its cell has 46 Å², with an electrode strained by up to 4%.", "r²SCAN+rVV10": 1.07}]}, {"quantity": "the top electrode's electron barrier with the polarisation pointing away from it, less that with it pointing towards it, in eV", "methods_and_checks": ["Each is a shorted, periodic stack at 0 K, relaxed in r²SCAN+rVV10 in VASP from one domain, with interfaces that the learned potential PET-MAD proposed. The other methods are single points on that structure. The electrodes are strained onto the film, by amounts and in cells that can differ between members. An alloy is one ordered arrangement. A stack with an electrode of pure Fe, Co or Ni has collinear spin, and any other has no spin, even if it's magnetic. A barrier is the distance from the Fermi level to the film's band edge, extrapolated to its outermost cations along the straight line of the electrostatic potential at its middle's atoms, whose slope is the field. In a polar (001) fluorite that line is fitted with a tail from each face, which falls to 31% a plane, so its field is the one that the middle would have without the faces' distortions. A cubic electrode on a perovskite starts from one registry in both polarities, and otherwise each polarity has its own lowest interfaces. A change in their bonding can outweigh the imperfect screening, and reverse the sign. The barriers' changes on switching also miss our mark. Eight are a mean of 0.7 eV (130%) from measured ones, which is worse than guessing no change. SrRuO₃'s screening length on BaTiO₃ is 2.1 and 3.4 times two measured ones. An electrode twice as thick moved two stacks' changes by 0.05 eV (14 and 10%). Faces of nearly the same energy can have very different barriers, and the search can miss a lower one. Between HfO₂, Hf₀.₅Zr₀.₅O₂ and ZrO₂ on one electrode, beyond the usual shift between those films, 30% of the barriers differed by over 0.25 eV (14% of their mean), and the worst by 2.5 eV, which can reverse the change on switching. So such a difference may come from the face that was found, and not from the film or electrode."], "members": [{"member": "(001), 8 cation planes thick", "note": "Its cell has 80 Å², with an electrode strained by up to 5%.", "r²SCAN+rVV10": -0.67, "PBEsol": -0.65, "LDA": -0.64, "RPBE": -0.66, "TASK": -0.74}, {"member": "(111), 6 cation planes thick", "note": "Its cell has 46 Å², with an electrode strained by up to 4%.", "r²SCAN+rVV10": -0.12, "PBEsol": -0.11, "LDA": -0.1, "RPBE": -0.11, "TASK": -0.13}], "agreement": {"margin": 0.05, "all methods": {"on_each_member's_sign": {"agree": 2, "disagree": 0}, "on_each_pair's_order": {"agree": 1, "disagree": 0}}, "PBEsol against r²SCAN+rVV10": {"on_each_member's_sign": {"agree": 2, "disagree": 0}, "on_each_pair's_order": {"agree": 1, "disagree": 0}, "mean_difference": 0.015, "mean_absolute_difference_as_percent_of_the_mean_size": 3.8, "mean_absolute_difference_in_changes_between_members_as_percent_of_their_mean_size": 1.8}, "LDA against r²SCAN+rVV10": {"on_each_member's_sign": {"agree": 2, "disagree": 0}, "on_each_pair's_order": {"agree": 1, "disagree": 0}, "mean_difference": 0.025, "mean_absolute_difference_as_percent_of_the_mean_size": 6.3, "mean_absolute_difference_in_changes_between_members_as_percent_of_their_mean_size": 1.8}, "RPBE against r²SCAN+rVV10": {"on_each_member's_sign": {"agree": 2, "disagree": 0}, "on_each_pair's_order": {"agree": 1, "disagree": 0}, "mean_difference": 0.01, "mean_absolute_difference_as_percent_of_the_mean_size": 2.5, "mean_absolute_difference_in_changes_between_members_as_percent_of_their_mean_size": 0.0}, "TASK against r²SCAN+rVV10": {"on_each_member's_sign": {"agree": 2, "disagree": 0}, "on_each_pair's_order": {"agree": 1, "disagree": 0}, "mean_difference": -0.04, "mean_absolute_difference_as_percent_of_the_mean_size": 10.1, "mean_absolute_difference_in_changes_between_members_as_percent_of_their_mean_size": 10.9}}}, {"quantity": "the top electrode's effective screening length, in Å", "methods_and_checks": ["Each is a shorted, periodic stack at 0 K, relaxed in r²SCAN+rVV10 in VASP from one domain, with interfaces that the learned potential PET-MAD proposed. The other methods are single points on that structure. The electrodes are strained onto the film, by amounts and in cells that can differ between members. An alloy is one ordered arrangement. A stack with an electrode of pure Fe, Co or Ni has collinear spin, and any other has no spin, even if it's magnetic. A barrier is the distance from the Fermi level to the film's band edge, extrapolated to its outermost cations along the straight line of the electrostatic potential at its middle's atoms, whose slope is the field. In a polar (001) fluorite that line is fitted with a tail from each face, which falls to 31% a plane, so its field is the one that the middle would have without the faces' distortions. The effective screening length is ε₀ times the barrier's change on switching, over the displacement field's. A cubic electrode on a perovskite starts from one registry in both polarities, and otherwise each polarity has its own lowest interfaces. A change in their bonding can outweigh the imperfect screening, and reverse the sign. The barriers' changes on switching also miss our mark. Eight are a mean of 0.7 eV (130%) from measured ones, which is worse than guessing no change. SrRuO₃'s screening length on BaTiO₃ is 2.1 and 3.4 times two measured ones. An electrode twice as thick moved two stacks' changes by 0.05 eV (14 and 10%). Faces of nearly the same energy can have very different barriers, and the search can miss a lower one. Between HfO₂, Hf₀.₅Zr₀.₅O₂ and ZrO₂ on one electrode, beyond the usual shift between those films, 30% of the barriers differed by over 0.25 eV (14% of their mean), and the worst by 2.5 eV, which can reverse the change on switching. So such a difference may come from the face that was found, and not from the film or electrode."], "members": [{"member": "(001), 8 cation planes thick", "note": "Its cell has 80 Å², with an electrode strained by up to 5%.", "r²SCAN+rVV10": -0.047}, {"member": "(111), 6 cation planes thick", "note": "Its cell has 46 Å², with an electrode strained by up to 4%.", "r²SCAN+rVV10": -0.016}]}, {"quantity": "the field along the polarisation, in MV/cm", "methods_and_checks": ["Each is a shorted, periodic stack at 0 K, relaxed in r²SCAN+rVV10 in VASP from one domain, with interfaces that the learned potential PET-MAD proposed. The other methods are single points on that structure. The electrodes are strained onto the film, by amounts and in cells that can differ between members. An alloy is one ordered arrangement. A stack with an electrode of pure Fe, Co or Ni has collinear spin, and any other has no spin, even if it's magnetic. A barrier is the distance from the Fermi level to the film's band edge, extrapolated to its outermost cations along the straight line of the electrostatic potential at its middle's atoms, whose slope is the field. In a polar (001) fluorite that line is fitted with a tail from each face, which falls to 31% a plane, so its field is the one that the middle would have without the faces' distortions. A cubic electrode on a perovskite starts from one registry in both polarities, and otherwise each polarity has its own lowest interfaces. A change in their bonding can outweigh the imperfect screening, and reverse the sign. The barriers' changes on switching also miss our mark. Eight are a mean of 0.7 eV (130%) from measured ones, which is worse than guessing no change. SrRuO₃'s screening length on BaTiO₃ is 2.1 and 3.4 times two measured ones. An electrode twice as thick moved two stacks' changes by 0.05 eV (14 and 10%). Faces of nearly the same energy can have very different barriers, and the search can miss a lower one. Between HfO₂, Hf₀.₅Zr₀.₅O₂ and ZrO₂ on one electrode, beyond the usual shift between those films, 30% of the barriers differed by over 0.25 eV (14% of their mean), and the worst by 2.5 eV, which can reverse the change on switching. So such a difference may come from the face that was found, and not from the film or electrode."], "members": [{"member": "(001), 8 cation planes thick", "note": "Its cell has 80 Å², with an electrode strained by up to 5%.", "r²SCAN+rVV10": 3.83, "PBEsol": 3.7, "LDA": 3.66, "RPBE": 3.73, "TASK": 4.2}, {"member": "(111), 6 cation planes thick", "note": "Its cell has 46 Å², with an electrode strained by up to 4%.", "r²SCAN+rVV10": 0.82, "PBEsol": 0.73, "LDA": 0.7, "RPBE": 0.73, "TASK": 0.86}], "agreement": {"margin": 0.3, "all methods": {"on_each_member's_sign": {"agree": 2, "disagree": 0}, "on_each_pair's_order": {"agree": 1, "disagree": 0}}, "PBEsol against r²SCAN+rVV10": {"on_each_member's_sign": {"agree": 2, "disagree": 0}, "on_each_pair's_order": {"agree": 1, "disagree": 0}, "mean_difference": -0.11, "mean_absolute_difference_as_percent_of_the_mean_size": 4.7, "mean_absolute_difference_in_changes_between_members_as_percent_of_their_mean_size": 1.3}, "LDA against r²SCAN+rVV10": {"on_each_member's_sign": {"agree": 2, "disagree": 0}, "on_each_pair's_order": {"agree": 1, "disagree": 0}, "mean_difference": -0.145, "mean_absolute_difference_as_percent_of_the_mean_size": 6.2, "mean_absolute_difference_in_changes_between_members_as_percent_of_their_mean_size": 1.7}, "RPBE against r²SCAN+rVV10": {"on_each_member's_sign": {"agree": 2, "disagree": 0}, "on_each_pair's_order": {"agree": 1, "disagree": 0}, "mean_difference": -0.095, "mean_absolute_difference_as_percent_of_the_mean_size": 4.1, "mean_absolute_difference_in_changes_between_members_as_percent_of_their_mean_size": 0.3}, "TASK against r²SCAN+rVV10": {"on_each_member's_sign": {"agree": 2, "disagree": 0}, "on_each_pair's_order": {"agree": 1, "disagree": 0}, "mean_difference": 0.205, "mean_absolute_difference_as_percent_of_the_mean_size": 8.8, "mean_absolute_difference_in_changes_between_members_as_percent_of_their_mean_size": 11.0}}}]}